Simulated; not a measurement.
{"formula": "Cu2CoSnSe4", "space_group": "I-4", "property": "refractive index and optical absorption", "method": {"name": "r²SCAN by independent particles, moved to HSE06's gap, without excitons, local fields, phonons or spin–orbit coupling", "program": "dft", "known_error": "We have no test on magnets, and in our tests on 54 other crystals with direct gaps over 1.2 eV, it missed the refractive index measured below the gap by 3% on average."}, "notes": ["HSE06 can open a false gap in a magnetic chalcogenide, pnictide or intermetallic compound of V, Cr, Fe, Co or Ni that is really a metal, or make a real gap far too wide: in one of our tests three times the measured one.", "The onsets share the error of HSE06's gap. In our tests on 44 magnetic insulators of 3d metals, HSE06 missed the measured gap, mostly an edge of absorption, by 0.7 eV on average, and was usually too wide.", "The remaining notes are on the crystal's structure and ground state.", "r²SCAN can choose the wrong magnetic order, or give one to a crystal that really has none."], "caution": "Some of these results are doubtful; see the notes after them.", "values": {"refractive_index_at_long_wavelengths": 3.36, "electronic_permittivity": 11.3, "refractive_index_at_589_nm": 3.6, "refractive_index_at_589_nm_by_polarisation": {"across c": 3.66, "along c": 3.48}, "birefringence_at_long_wavelengths": 0.03, "birefringence_at_589_nm": 0.703, "abbe_number": null, "onset_of_direct_absorption_at_1_per_μm_eV": 1.17, "onset_above_band_gap_eV": 0.09, "onset_of_direct_absorption_at_10_per_μm_eV": 1.53, "direct_absorption_at_589_nm_per_μm": 44, "efficiency_of_an_ideal_solar_cell_0.5_μm_thick_by_direct_absorption_percent": 29.7}, "structure": {"cell": {"a": 5.652, "c": 11.325}, "sites": [["Cu", "2a", 0, 0, 0], ["Cu", "2c", 0, 0.5, 0.25], ["Co", "2b", 0, 0, 0.5], ["Sn", "2d", 0, 0.5, 0.75], ["Se", "8g", 0.2354, 0.2633, 0.3824]], "relaxed_in": "r²SCAN", "starting_structure": "a calculated one from the Materials Project"}, "ground_state": {"method": "r²SCAN", "program": "dft", "energy_above_hull_meV_per_atom": 0, "magnetic_order": "antiferromagnetic"}, "notes_on_the_results": {"notes": ["Every transition is moved up by 0.62 eV, which makes the least direct gap 1.15 eV, as in HSE06. The band gap in HSE06 is 1.08 eV, and without phonons nothing is absorbed between the two.", "The transition across r²SCAN's least direct gap is weak: its Kane energy 2|p|²/m is 0.78 eV, as a mean over polarisations (0.38 across c and 1.6 along c). The first transition at that point whose mean Kane energy is 1 eV or more lies 0.21 eV higher.", "Some polarisation reaches 1 per μm at 1.15 eV, and at 1.34 eV all of them do, a spread of 0.19 eV. By axis, it is first reached at 1.22 eV across c and 1.15 eV along c.", "Up to 8 eV, the mean ε₂, smoothed by 0.1 eV, has peaks of 15 at 2.0 eV, 8.0 at 5.3 eV and 8.8 at 7.5 eV.", "Light of 589 nm lies above the direct gap, so the index there is the real part of a complex one, which we haven't tested and which can change fast with the wavelength. The mean index doesn't rise from 656 nm to 486, where it is 4.49 and 2.53, so it has no Abbe number.", "Sunlight (AM1.5G) offers 44.5 mA/cm² above the band gap of 1.08 eV, of which a film 500 nm thick on a mirror, with no reflection at its front, absorbs 41.0 by direct transitions. With only the radiative loss of a perfect absorber with that gap, a film's efficiency would be 29.7%. That is as uncertain as the absorption near the edge.", "The shift exceeds the gap that it corrects, so the strength of the absorption near the edge is uncertain. Where that absorption is strong, the index is uncertain too, even at long wavelengths. In a magnet one shift for all transitions is crude, and those within an ion's own shell, which colour many such crystals, are missing. Its magnetic order, with its orbitals, has less symmetry than the given structure, and so adds to any difference between polarisations. Domains, or warmth, would average that part out.", "The order of its spins splits polarisations that the given structure makes alike, so the spread of the onsets is unsure, and the birefringence may owe something to that order.", "The remaining notes are on the crystal's structure and ground state.", "Without a U, the gap in r²SCAN of a compound with moments on an open d shell can be several times too narrow."]}, "run_times": {"this_property": ["HSE06 single point with band energies (16 atoms, 24 k-points, bands at 6 k-points, spin-polarised): 2.6 min on 16 vCPUs (Intel Xeon).", "r²SCAN single point with independent-particle optics (16 atoms, 120 k-points, 60-point k-mesh for the optics, 211 bands, k·p interpolation between the k-points, spin-polarised): 3.5 min on 16 vCPUs (Intel Xeon).", "r²SCAN single point with independent-particle optics (16 atoms, 120 k-points, 1 k-point for the optics, 34 empty bands, spin-polarised): 3.4 min on 16 vCPUs (Intel Xeon).", "Together these used 2.5 vCPU-hours."]}}